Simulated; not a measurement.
{"formula": "CeCu5Sn", "space_group": "Pnma", "property": "Mössbauer parameters", "of": {"nucleus": "119Sn"}, "method": {"name": "r²SCAN", "program": "dft", "known_error": "In our tests its isomer shifts missed 27 measured ones by 0.12 mm/s on average, and its splittings were typically a quarter off, and too large for tin(II)."}, "notes": ["The parameters are for atoms at rest. Velocities are for the γ ray of 23.87 keV. The splitting has the sign of eQVzz, for the excited level's tabulated quadrupole moment Q of −132 mb (Stone, IAEA, INDC(NDS)-0833, 2021).", "The hyperfine field rests on the calculated magnetic order, leaves out its orbital and dipolar parts, and isn't given as a value. At Sb in Pd₂MnSb it was 15% too large (Phys. Rev. C 13, OSTI 7362589).", "The isomer shift is against CaSnO₃ or SnO₂, from the density at the nucleus by a straight line that is fitted to the measured shifts of 27 sites. How well it ranks similar crystals hasn't been tested.", "Spin–orbit coupling is left out, which can move the gradients at and beside Ce and Sn. In our tests it moved some heavy elements' by next to nothing, and Bi's in Bi₂Se₃ by over half.", "The gradients are those of the magnetic state, whose order, uneven filling of the orbitals or slight distortion can give a site a gradient or an asymmetry that the structure's symmetry forbids.", "The remaining notes are on the crystal's structure and ground state.", "r²SCAN leaves the 4f electron of trivalent Ce at the Fermi level, which can make an insulator a metal. A partly filled 4f shell has several states in r²SCAN, and a calculation can end in one that is up to 0.1 eV per atom above the lowest.", "r²SCAN can give a metal moments that are too large, or that the real one lacks, and can choose the wrong order."], "values": {"sites": {"Sn": {"isomer_shift_mm_per_s": 1.57, "quadrupole_splitting_mm_per_s": 0.66, "Vzz_1e21_V_per_m2": -7.98, "asymmetry": 0.08, "Vzz_axis": "towards a neighbouring Cu", "contact_hyperfine_field_T": null}}}, "structure": {"cell": {"a": 8.278, "b": 5.048, "c": 10.558}, "sites": [["Ce", "4c", 0.2455, 0.25, 0.0587], ["Cu", "4c", 0.0805, 0.25, 0.5167], ["Cu", "4c", 0.1781, 0.25, 0.7448], ["Cu", "4c", 0.4332, 0.25, 0.6068], ["Cu", "8d", 0.0707, 0.5004, 0.3124], ["Sn", "4c", 0.361, 0.25, 0.3604]], "relaxed_in": "r²SCAN", "starting_structure": "a calculated one from the Materials Project"}, "ground_state": {"method": "r²SCAN", "program": "dft", "energy_above_hull_meV_per_atom": 17, "magnetic_order": "antiferromagnetic", "kind_of_order_is_decided_in_this_method": false}, "notes_on_the_results": {"notes": ["At Sn the calculation gives a contact hyperfine field of size 2.0 T.", "By Löwdin's projections, Sn's valence shell holds 1.43 s and 3.39 p electrons, of which the p orbital along the axis of Vzz holds 1.15 electrons, and the two across it 1.12 each on average. These counts move charge from anions to cations, so they compare only between sites with like neighbours, and to about 0.03 electron. In our tests an imbalance of under 0.2 electron followed the gradient poorly. In a few test crystals an s electron was worth about +3.6 mm/s of shift, and a p electron −0.4.", "The remaining notes are on the crystal's structure and ground state.", "The magnetic order is undecided, since a search that included doubled cells couldn't be completed, and an order in one may lie lower. Within the cell too, the lowest states are too close to rank with confidence."]}, "run_times": {"this_property": ["r²SCAN single point with electric field gradients, with its SCF unconverged, 3 runs (28 atoms, spin-polarised): from 7.2 min (120 k-points) to 28 min (240 k-points) on 16 vCPUs, summing to 56 min.", "r²SCAN single point with electric field gradients, 2 runs (28 atoms, spin-polarised): 34 min (240 k-points) and 41 min (120 k-points) on 32 vCPUs (Intel Xeon).", "r²SCAN single point, with its SCF unconverged (28 atoms, 200 k-points, spin-polarised): 26 min on 16 vCPUs (Intel Xeon).", "r²SCAN single point (28 atoms, 200 k-points, spin-polarised): 53 min on 32 vCPUs (Intel Xeon).", "Together these used 90 vCPU-hours."]}}